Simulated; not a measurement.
{"formula": "CaB5O7F3", "space_group": "Cmc2_1", "property": "Pockels effect", "method": {"name": "r²SCAN perturbation theory for χ⁽²⁾, the Raman tensors, the Born charges and the vibrations at Γ, in a clamped cell at 0 K and at low optical frequency", "program": "The DFT code, with our own scripts for combining those by Veithen, Gonze and Ghosez's formula", "known_error": "In our tests on ten bulk crystals with gaps over 1.5 eV in r²SCAN, a main entry was typically 16% from the measured one and 0.6 to 1.3 times it, but three or four times off against films of AlN and GaN, and other entries were rougher."}, "notes": ["r is in Voigt's notation, with x, y and z along a, b and c. Symmetry gives the entries that aren't listed, and all change sign in the inverted crystal.", "Each largest value is over all polarisations of the light and directions of the field. The field's sense, which isn't given, is the one that makes r positive, and its parts' signs follow that.", "A field E changes the refractive index n by −n³rE/2.", "A direction in square brackets is a lattice vector's.", "The remaining notes are on the crystal's structure and ground state.", "The gap in r²SCAN is typically 20 to 30% too narrow, by our tests."], "structure": {"cell": {"a": 9.895, "b": 8.38, "c": 7.947}, "sites": [["Ca", "4a", 0, 0.2393, 0], ["B", "4a", 0, 0.1726, 0.3772], ["B", "8b", 0.1338, 0.3618, 0.5769], ["B", "8b", 0.2362, 0.2328, 0.3245], ["O", "4a", 0, 0.3119, 0.4978], ["O", "8b", 0.1158, 0.1748, 0.2691], ["O", "8b", 0.1441, 0.2936, 0.7436], ["O", "8b", 0.2449, 0.3172, 0.4703], ["F", "4a", 0, 0.0317, 0.4782], ["F", "8b", 0.1304, 0.4685, 0.0884]], "relaxed_in": "r²SCAN", "starting_structure": "a calculated one from the Open Quantum Materials Database"}, "values": {"largest_r_pm_per_V": 1.47, "largest_n3r_pm_per_V": 5.61, "largest_n3r_over_the_permittivity_along_the_field_pm_per_V": 0.94, "of_the_largest_r": {"light_polarised": "along [101]", "field": "at θ = 73° from z and φ = 0° from x", "electrons_part_pm_per_V": 0.76, "ions_part_pm_per_V": 0.7, "clamped_permittivity_along_the_field": 6.01, "vibrations_that_give_most": [{"frequency_cm-1": 190, "part_pm_per_V": 0.29, "kinetic_energy": "78% on Ca and 14% on O"}, {"frequency_cm-1": 107, "part_pm_per_V": 0.23, "kinetic_energy": "49% on F and 42% on O"}]}, "of_the_largest_n3r_over_the_permittivity": {"light_polarised": "at θ = 55° from z and φ = 0° from x", "field": "at θ = 63° from z and φ = 0° from x", "refractive_index": 1.566, "r_pm_per_V": 1.45, "electrons_part_pm_per_V": 0.76, "ions_part_pm_per_V": 0.69, "clamped_permittivity_along_the_field": 5.95, "vibrations_that_give_most": [{"frequency_cm-1": 190, "part_pm_per_V": 0.26, "kinetic_energy": "78% on Ca and 14% on O"}, {"frequency_cm-1": 107, "part_pm_per_V": 0.21, "kinetic_energy": "49% on F and 42% on O"}]}, "r_pm_per_V": {"r51": 1.43, "r13": 1.2, "r33": -0.74, "r42": -0.33, "r23": -0.08}, "electrons_parts_pm_per_V": {"r51": 0.75, "r13": 0.73, "r33": -0.6, "r42": -0.28, "r23": -0.31}, "ions_parts_pm_per_V": {"r51": 0.68, "r13": 0.46, "r33": -0.14, "r42": -0.05, "r23": 0.23}, "refractive_indices_for_light_polarised": {"along a": 1.572, "along b": 1.48, "along c": 1.552}}, "ground_state": {"method": "r²SCAN", "program": "dft", "energy_above_hull_meV_per_atom": 0, "magnetic_order": "none"}, "notes_on_the_results": {"notes": ["The electrons' response keeps r²SCAN's own gap, which is about 7.6 eV on its k-mesh, though a mesh can miss the band edges. The cell is clamped, as above its acoustic resonances, so the part that a piezoelectric strain adds is left out.", "The product n³r is largest for about the same light and field as r."]}, "run_times": {"this_property": ["r²SCAN DFPT Raman tensors and χ⁽²⁾ with their ground state (32 atoms, 18 k-points, 48-point k-mesh for the density and further k-points of its own for the field's response): 42 s on 16 vCPUs (AMD EPYC).", "r²SCAN DFPT Γ-point phonons, permittivity and Born charges with their ground state (32 atoms, 32 k-points, further k-points of its own for the field's response): 63 s on 16 vCPUs (AMD EPYC).", "Together these used 28 vCPU-minutes."]}}